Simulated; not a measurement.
{"formula": "HfTi2Ni4As4", "space_group": "Pm", "property": "relaxed structure and formation energy", "method": {"name": "r²SCAN", "program": "our DFT code", "known_error": "On compounds other than oxides and halides in our tests, it missed measured formation enthalpies by 0.06 eV per atom and volumes by 1.6% on average. Its competing phases and elements may have used any of our builds. Put on one zero, their energies agreed within 0.13 meV per atom in nine of ten, but about one magnetic run in fifty ended in another state."}, "notes": ["A learned potential took the relaxation's first steps, and DFT finished it. No distortion of lower symmetry was looked for, except any that an order of spins or orbitals brings, so the crystal may be unstable against one.", "The values with spin–orbit coupling rest on a further run, with no atom moved. All the others leave it out.", "The hull is built from a list of measured and predicted phases of these elements, in the same method. Most of those were relaxed by a learned potential and then loosely by DFT, which in a few left the potential's cell as it was.", "In our tests the cohesive energies of 22 transition metals missed by 0.4 eV per atom on average, and a compound carries its elements' errors in proportion.", "The states at the Fermi level are averaged over about 0.1 eV.", "A label such as Ti1 counts that element's sites, in the structure's order."], "values": {"formation_energy_eV_per_atom": -0.756, "energy_above_hull_meV_per_atom": 20, "cohesive_energy_eV_per_atom": 4.92, "band_gap_eV": 0.0, "states_at_fermi_level_per_eV_per_atom": 0.23, "unenhanced_sommerfeld_coefficient_mJ_per_K2_per_mol_of_atoms": 0.54, "density_g_per_cm3": 8.15, "volume_Å3_per_atom": 14.98, "magnetic_order": "none", "formation_energy_with_spin_orbit_eV_per_atom": -0.755, "band_gap_with_spin_orbit_eV": 0.0, "states_at_fermi_level_with_spin_orbit_per_eV_per_atom": 0.23, "dimensions_of_bonding": 3, "is_polar": true, "nearest_neighbours_Å": {"Ni–As": 2.3, "Hf–As": 2.58, "Ti–As": 2.61}, "neighbours": {"Hf": "5 As (1 at 2.58, 2 at 2.64 and 2 at 2.74 Å), 6 Ni at 2.76 to 3.06 Å and 2 Ti at 3.25 and 3.35 Å [1 more As at 3.59 Å]", "Ti1": "5 As (2 at 2.62, 1 at 2.64 and 2 at 2.69 Å), 6 Ni at 2.72 to 2.99 Å, 2 Ti at 3.22 Å and 2 Hf at 3.25 and 3.35 Å", "Ti2": "5 As (3 at 2.61 and 2 at 2.69 Å), 6 Ni at 2.71 to 2.99 Å and 2 Ti at 3.22 Å [1 more As at 3.39 Å]", "Ni1 and Ni2": "4 As at 2.30 to 2.42 Å, 2 Ni at 2.59 to 2.70 Å, 3 Ti at 2.71 to 2.99 Å and 1 Hf at 2.76 to 3.06 Å [NiAs₄ tetrahedron, angles 94 to 115°]", "Ni3 and Ni4": "4 As at 2.35 to 2.52 Å, 2 Ni at 2.59 to 2.70 Å, 2 Hf at 2.85 to 2.94 Å and 3 Ti at 2.72 to 2.92 Å [NiAs₄ tetrahedron, angles 98 to 118°]", "As1": "4 Ni (2 at 2.35, 1 at 2.37 and 1 at 2.41 Å) and 3 Ti (2 at 2.61 and 1 at 2.64 Å)", "As2": "4 Ni (1 at 2.30 and 3 at 2.42 Å), 1 Hf at 2.58 Å and 2 Ti at 2.69 Å", "As3": "4 Ni (2 at 2.34, 1 at 2.38 and 1 at 2.46 Å), 2 Hf at 2.64 Å and 2 Ti at 2.69 Å", "As4": "4 Ni (2 at 2.33, 1 at 2.38 and 1 at 2.52 Å), 3 Ti (1 at 2.61 and 2 at 2.62 Å) and 2 Hf at 2.74 Å"}, "shortest_distances_of_other_pairs_Å": {"Hf–Hf": 3.71}, "lowest_mixture_of_other_formulas": [{"formula": "Ti3Ni4As4", "space_group": "Pm", "share_of_atoms": 0.5, "formation_energy_eV_per_atom": -0.76, "structure_is_from": "OQMD"}, {"formula": "Hf2TiNi4As4", "space_group": "Pm", "share_of_atoms": 0.5, "formation_energy_eV_per_atom": -0.787, "structure_is_from": "OQMD"}], "energy_above_that_mixture_meV_per_atom": 18}, "structure": {"cell": {"a": 6.29, "b": 3.713, "c": 7.057, "beta": 90.11}, "sites": [["Hf", "1a", 0, 0, 0], ["Ti", "1a", 0.4915, 0, 0.1408], ["Ti", "1b", 0.5455, 0.5, 0.5109], ["Ni", "1a", 0.4069, 0, 0.7626], ["Ni", "1a", 0.8867, 0, 0.3773], ["Ni", "1b", 0.1713, 0.5, 0.2652], ["Ni", "1b", 0.662, 0.5, 0.882], ["As", "1a", 0.2604, 0, 0.4536], ["As", "1a", 0.782, 0, 0.69], ["As", "1b", 0.288, 0.5, 0.9329], ["As", "1b", 0.7769, 0.5, 0.204]], "relaxed_in": "r²SCAN", "before_relaxation": {"source": "a calculated one from the Open Quantum Materials Database", "space_group": "Pm", "cell": {"a": 6.282, "b": 3.725, "c": 7.119, "beta": 90.45}, "sites": [["Hf", "1a", 0, 0, 0], ["Ti", "1a", 0.4903, 0, 0.1363], ["Ti", "1b", 0.549, 0.5, 0.5067], ["Ni", "1a", 0.4088, 0, 0.7561], ["Ni", "1a", 0.8873, 0, 0.3745], ["Ni", "1b", 0.1753, 0.5, 0.2601], ["Ni", "1b", 0.6651, 0.5, 0.8775], ["As", "1a", 0.2653, 0, 0.4476], ["As", "1a", 0.7867, 0, 0.6877], ["As", "1b", 0.2856, 0.5, 0.9256], ["As", "1b", 0.7751, 0.5, 0.201]]}}, "repeats": [{"of": "relaxation and ground state", "report": ["VASP relaxed HfTi₂Ni₄As₄ again in r²SCAN, from our DFT code's structure but with its own starting spins, with VASP's own PAW files and energies of the elements. Our DFT code's values are in brackets.", "It has space group Pm, with a = 6.284 Å (6.290 Å), b = 3.714 Å (3.713 Å), c = 7.052 Å (7.057 Å), β = 90.15° (90.11°), and no atom shifted by more than 0.004 Å within the cell.", "Formation energy: −0.764 eV per atom (−0.756).", "Volume: 14.96 Å³ per atom (14.98).", "Gap: 0.00 eV (0.00)."], "run_times": {"this_calculation": ["The learned potential PET-OMat, finite-difference Hessian to precondition DFT's relaxation (11 atoms): 7 s on 4 vCPUs (AMD EPYC)."]}}], "notes_on_the_results": {"notes": ["Through its 5 As, Hf shares edges with 2 Hf, 2 Ti and 6 Ni, and corners with 8 Ti and 8 Ni. Through its 5 As, Ti1 shares edges with 2 Hf, 4 Ti and 6 Ni, and corners with 4 Hf and 8 Ni. Through its 5 As, Ti2 shares edges with 4 Ti and 6 Ni, and corners with 4 Hf and 8 Ni. Through its 4 As, each Ni shares edges with 1 to 2 Hf, 3 Ti and 2 Ni, and corners with 0 to 3 Hf, 3 to 5 Ti and 8 Ni (Ni–As–Ni 100 to 129°).", "The formation energy is relative to hcp Hf, ω-Ti (lower in r²SCAN than its usual form), ferromagnetic fcc Ni and black As (not its usual form).", "The crystal lies 20 meV per atom above another structure of this formula, one from OQMD in space group Pm too but with its atoms arranged differently. That structure has a formation energy of −0.776 eV per atom and 14.9 Å³ per atom, and is listed with 11 atoms in its primitive cell. On its own mesh of k-points, that structure's gap is zero in r²SCAN.", "No lower state came from starting with parallel or opposed spins.", "It has no gap, as the valence and conduction bands overlap, by at least 0.30 eV.", "With spin–orbit coupling it has no gap, as the valence and conduction bands overlap by at least 0.30 eV. Without it there is none, as they overlap by at least 0.30 eV. The two overlaps come from different k-points, so a change in them needn't all be the coupling's."]}, "run_times": {"relaxation_and_ground_state": ["The learned potential PET-OMat, first guess at the structure, which DFT may not use (11 atoms): 10 s on 4 vCPUs (Intel Xeon).", "Our DFT code, r²SCAN single point, 5 runs (11 atoms): from 19 s (210 k-points, light settings) to 34 s (60 k-points, spin-polarised) on 4 vCPUs (AMD EPYC), summing to 2.1 min.", "Our DFT code, r²SCAN single point, 9 runs: from 12 s (11 atoms, 210 k-points, spin-polarised, light settings) to 49 s (22 atoms, 100 k-points, spin-polarised, light settings) on 16 vCPUs (AMD EPYC), summing to 4.0 min.", "Our DFT code, r²SCAN relaxation (11 atoms, 216 k-points, 5 steps): 19 s on 16 vCPUs (AMD EPYC).", "Our DFT code, r²SCAN single point with band energies, 3 runs (11 atoms, 280 k-points): from 15 s (bands at 31 k-points) to 69 s (bands at 1,218 k-points) on 16 vCPUs (AMD EPYC), summing to 2.0 min.", "Our DFT code, r²SCAN single point with band energies (11 atoms, 280 k-points, bands at 15 k-points): 36 s on 4 vCPUs (AMD EPYC).", "Our DFT code, r²SCAN single point with density of states (11 atoms, 108 k-points, 864-point k-mesh for the density of states): 15 s on 16 vCPUs (AMD EPYC).", "Our DFT code, r²SCAN+SOC single point with density of states (11 atoms, 108 k-points, 864-point k-mesh for the density of states): 79 s on 16 vCPUs (AMD EPYC).", "Our DFT code, r²SCAN+SOC single point with band energies (11 atoms, 108 k-points, bands at 15 k-points): 29 s on 16 vCPUs (AMD EPYC).", "Together these used 2.4 vCPU-hours."]}}